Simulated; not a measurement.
{"formula": "K4H3F", "space_group": "Pm-3m", "property": "spin–orbit splittings at the band edges", "method": {"name": "r²SCAN with spin–orbit coupling", "program": "dft", "known_error": "In our tests on 11 semiconductors with no atom heavier than tellurium, r²SCAN's split-off energies were typically 5% under the measured ones (in Carrier and Wei, arXiv:cond-mat/0403409), while its gaps are usually too narrow, and its spin splittings have had only one test against measurement (Sakano et al., arXiv:1205.3005)."}, "notes": ["The bands, and so the gap, were made self-consistent with spin–orbit coupling, with no atom moved.", "The crystal has an inversion, which with time reversal keeps every level twofold, so no band's spins are split.", "The remaining notes are on the crystal's structure and ground state.", "The gap in r²SCAN is typically 20 to 30% too narrow, by our tests."], "structure": {"cell": {"a": 5.536}, "sites": [["K", "1a", 0, 0, 0], ["K", "3c", 0, 0.5, 0.5], ["H", "3d", 0.5, 0, 0], ["F", "1b", 0.5, 0.5, 0.5]], "relaxed_in": "r²SCAN", "starting_structure": "a calculated one from the Alexandria database"}, "values": {"r²SCAN_gap_without_the_coupling_eV": 3.89, "r²SCAN_gap_with_the_coupling_eV": 3.89, "valence_top_at": "R", "conduction_bottom_at": "R", "valence_split_off_energy_eV": 0.0, "valence_spin_splitting_meV": 0, "valence_spin_splitting_coefficient_α_eV_Å": 0, "conduction_spin_splitting_meV": 0, "conduction_spin_splitting_coefficient_α_eV_Å": 0}, "ground_state": {"method": "r²SCAN", "program": "dft", "energy_above_hull_meV_per_atom": 9, "magnetic_order": "none"}, "notes_on_the_results": {"notes": ["Without the coupling, the valence edge at R is a threefold level. The coupling splits it by under 3.0 meV.", "Without the coupling, the conduction edge isn't a threefold level that lies clear of the other bands, so it gets no split-off energy."]}, "run_times": {"this_property": ["r²SCAN+SOC single point with band energies (8 atoms, 54 k-points, with a search for the band edges over many further k-points): 5 s on 16 vCPUs (Intel Xeon)."]}}